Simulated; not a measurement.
{"formula": "Mg2Ru2SnGe", "space_group": "P4mm", "property": "band gap", "method": {"name": "HSE06, without phonons or spin–orbit coupling", "program": "dft", "known_error": "In our tests HSE06 closed several narrow gaps, of up to 0.3 eV, and an optical one of 0.75 eV. A zero can also be false where the real crystal has a lower symmetry."}, "values": {"band_gap_eV": 0.0, "band_gap_with_spin_orbit_eV": null}, "structure": {"cell": {"a": 4.257, "c": 6.173}, "sites": [["Mg", "1a", 0, 0, 0], ["Mg", "1b", 0.5, 0.5, 0.4107], ["Ru", "2c", 0.5, 0, 0.7179], ["Sn", "1a", 0, 0, 0.4603], ["Ge", "1b", 0.5, 0.5, 0.9254]], "relaxed_in": "r²SCAN", "starting_structure": "a calculated one from the Open Quantum Materials Database"}, "ground_state": {"method": "r²SCAN", "program": "dft", "energy_above_hull_meV_per_atom": 16, "band_gap_eV": 0.0, "band_gap_with_spin_orbit_eV": 0.0, "magnetic_order": "none"}, "notes_on_the_results": {"notes": ["HSE06 with spin–orbit coupling wasn't run, since so plain a metal would have no gap with it either."]}, "run_times": {"this_property": ["HSE06 single point with band energies (6 atoms, 245 k-points, bands at 7 k-points): 33 s on 16 vCPUs (AMD EPYC)."]}}